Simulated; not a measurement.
{"formula": "Na10Be4Si4O17", "space_group": "P-43m", "property": "electronic permittivity and Born charges", "method": {"name": "HSE06 perturbation theory, with the ions held, on the structure from r²SCAN", "program": "dft", "known_error": "In our tests of HSE06 on 19 crystals without moments, the electronic permittivity was typically 2% from the measured one, and at worst 35% too low."}, "notes": ["The indices and the reflectance, at normal incidence, hold well below the gap and above the vibrations, and the polarisability is by Clausius and Mossotti's relation.", "Tensors have x along a and y in the plane of a and b, and a Born tensor is that of the atom at its site's listed position, with a row for each direction of the field. An element's sites are numbered in the structure's order.", "The structure's stability wasn't tested in HSE06.", "The remaining notes are on the crystal's structure and ground state.", "The gap in r²SCAN is typically 20 to 30% too narrow, by our tests."], "values": {"electronic_permittivity": 2.4, "refractive_index": 1.55, "principal_refractive_indices": [1.551, 1.551, 1.551], "birefringence": 0.0, "reflectance_below_the_gap": 0.047, "electronic_polarisability_Å3_per_formula_unit": 29.1, "electronic_permittivity_tensor": [[2.4, 0, 0], [0, 2.4, 0], [0, 0, 2.4]], "born_charges_e": [{"site": "Na1", "mean": 1.14, "tensor": [[0.99, 0, 0], [0, 1.22, 0], [0, 0, 1.22]]}, {"site": "Na2", "mean": 1.06, "tensor": [[1.35, 0, 0], [0, 0.92, 0], [0, 0, 0.92]]}, {"site": "Na3", "mean": 1.1, "tensor": [[1.1, 0.05, 0.05], [0.05, 1.1, 0.05], [0.05, 0.05, 1.1]]}, {"site": "Be", "mean": 1.63, "tensor": [[1.63, -0.12, -0.12], [-0.12, 1.63, -0.12], [-0.12, -0.12, 1.63]]}, {"site": "Si", "mean": 2.66, "tensor": [[2.66, 0.21, 0.21], [0.21, 2.66, 0.21], [0.21, 0.21, 2.66]]}, {"site": "O1", "mean": -1.75}, {"site": "O2", "mean": -1.63, "tensor": [[-1.63, -0.25, -0.25], [-0.25, -1.63, -0.25], [-0.25, -0.25, -1.63]]}, {"site": "O3", "mean": -1.66, "tensor": [[-1.47, -0.22, 0.04], [-0.22, -1.47, 0.04], [0.07, 0.07, -2.05]]}]}, "structure": {"cell": {"a": 7.254}, "sites": [["Na", "3c", 0, 0.5, 0.5], ["Na", "3d", 0.5, 0, 0], ["Na", "4e", 0.3403, 0.3403, 0.3403], ["Be", "4e", 0.1331, 0.1331, 0.1331], ["Si", "4e", 0.7794, 0.7794, 0.7794], ["O", "1a", 0, 0, 0], ["O", "4e", 0.6526, 0.6526, 0.6526], ["O", "12i", 0.2612, 0.2612, 0.0001]], "relaxed_in": "r²SCAN", "starting_structure": "a calculated one from the Materials Project"}, "ground_state": {"method": "r²SCAN", "program": "dft", "energy_above_hull_meV_per_atom": 3, "magnetic_order": "none"}, "run_times": {"this_property": ["HSE06 single point (35 atoms, 2×2×2 k-mesh): 13 s on 16 vCPUs (Intel Xeon).", "HSE06 DFPT permittivity and Born charges with their ground state (35 atoms, 2×2×2 k-mesh, further k-points of its own for the field's response): 97 s on 16 vCPUs (AMD EPYC).", "Together these used 29 vCPU-minutes."]}}